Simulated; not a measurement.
{"formula": "Ni3Se4O10Cl2", "space_group": "C2/m", "property": "orbital make-up of the electronic states", "method": {"name": "r²SCAN+U (U = 2.4 eV on Ni), with Löwdin's projections of the states", "program": "our DFT code", "known_error": "In our tests on eleven compounds of Cr to Ni, VASP's U, which acts on other orbitals than our DFT code's, gave the d states 1 to 9 points more of the valence edge, in one made the lowest empty state another band's, and moved the d states' centre up by up to 0.4 eV and the anion's p down by up to 0.6 in the five where those were compared, while another choice of orbitals often changes a share by 10 to 60% of itself."}, "notes": ["Our DFT code projects the states on free atoms' orbitals, made orthogonal by Löwdin's method, and our own script averages over energy, so counts and shares are approximate.", "A shell's centre is the mean energy of the middle 80% of its filled states, over all its element's atoms, and its marks are the means around their 10% and 90% points. Its count includes its share of the bonds, so a formally empty shell has one too.", "What a shell has below the lowest energy that is counted, as in the 2s bands of N, O and F, is left out, so its count can be short.", "Energies are from the valence-band top, and states are counted down to −12 eV. A shell may have gaps between its marks, so its centre is a mean and needn't be a level. Weight in a distant band can pull a mark far out, and the centre too.", "The U lowers the filled states of the shell that it acts on and raises the empty ones, so these figures depend on its size.", "The shares of the highest filled and the lowest empty state are means over any states that are degenerate with them. Those within 0.3 eV can differ, since a flatter band nearby can outweigh that state.", "The rest of the states lies in shells that aren't named, such as most elements' outer s, or in no orbital, as between the atoms. Most metals' empty p shells aren't projected on, so their neighbours' counts and shares take in part of that weight.", "These states are calculated without spin–orbit coupling, which would split Se 4p.", "The remaining notes are on the crystal's structure and ground state.", "In our tests on oxides of divalent Mn or Ni, the gap in r²SCAN with a U was mostly too narrow, by up to 1.8 eV.", "r²SCAN+U can choose the wrong magnetic order, or give one to a crystal that really has none."], "values": {"filled_shells": {"Ni 3d": {"electrons_per_atom": 8.2, "centre_eV": -2.82, "lower_mark_eV": -5.1, "upper_mark_eV": -1.1}, "Se 4p": {"electrons_per_atom": 2.1, "centre_eV": -5.04, "lower_mark_eV": -7.1, "upper_mark_eV": -1.5}, "Cl 3p": {"electrons_per_atom": 5.6, "centre_eV": -2.34, "lower_mark_eV": -4.5, "upper_mark_eV": -0.8}, "O 2p": {"electrons_per_atom": 4.8, "centre_eV": -3.1, "lower_mark_eV": -6.5, "upper_mark_eV": -0.9}}, "shares_within_0.3_eV_of_the_valence_band_top_percent": {"O 2p": 63, "Se 4p": 10, "Ni 3d": 9, "Cl 3p": 7, "the rest": 11}, "shares_within_0.3_eV_of_the_conduction_band_bottom_percent": {"Ni 3d": 73, "Se 4p": 9, "O 2p": 7, "Cl 3p": 5, "the rest": 6}, "shares_of_the_highest_filled_state_percent": {"O 2p": 55, "Cl 3p": 12, "Se 4p": 11, "Ni 3d": 9, "the rest": 12}, "shares_of_the_lowest_empty_state_percent": {"Ni 3d": 69, "Se 4p": 13, "O 2p": 8, "Cl 3p": 4, "the rest": 7}, "other_spins_edge_below_the_valence_band_top_eV": 0.16, "other_spins_edge_above_the_conduction_band_bottom_eV": 0.09, "top_and_bottom_have_opposite_spins": true}, "structure": {"cell": {"a": 7.263, "b": 13.847, "c": 5.771, "beta": 106.79}, "sites": [["Ni", "2a", 0, 0, 0], ["Ni", "4h", 0, 0.1272, 0.5], ["Se", "8j", 0.1517, 0.338, 0.7769], ["Cl", "4i", 0.2031, 0, 0.7438], ["O", "4h", 0, 0.3879, 0.5], ["O", "8j", 0.1405, 0.1095, 0.2345], ["O", "8j", 0.1854, 0.2236, 0.7109]], "relaxed_in": "r²SCAN+U (U = 2.4 eV on Ni)", "starting_structure": "a calculated one from the Materials Project"}, "ground_state": {"method": "r²SCAN+U", "program": "our DFT code", "energy_above_hull_meV_per_atom": 0, "magnetic_order": "ferrimagnetic"}, "run_times": {"this_property": ["Our DFT code, r²SCAN+U single point with density of states (19 atoms, 80 k-points, 810-point k-mesh for the density of states, spin-polarised): 1.8 min on 16 vCPUs (AMD EPYC)."]}}